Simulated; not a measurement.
{"material": "amorphous Hf₈₈Ti₁₂ oxide", "family": "amorphous high-κ oxides", "design": {"base": "Hf", "second": "Ti", "second_percent": 12, "third": null, "third_percent": 0, "fourth": null, "fourth_percent": 0, "nitrogen": 0}, "nominal_atomic_percent": {"Hf": 29.33, "O": 66.67, "Ti": 4.0}, "method": "One cell of this glass, which learned potentials quenched from the melt and DFT then relaxed. One cell's values scatter about the glass's. Springs kept the hot anions from pairing. So fast a quench leaves more disorder than a real glass has, and the composition may really crystallise or unmix. VASP then calculated the cells in r²SCAN+rVV10 at one k-point, without spin. A cell counts as relaxed if no force is over 0.15 eV/Å. A learned potential proposes how the ions follow a strain or a field, and directions in which it slides are pinned. That can leave one cell's modulus a fifth too high. The moduli are Voigt's averages, an upper bound. Neighbours are counted within 1.32 times the cation's usual distance to its three nearest anions, and their means are over the cations. The mean bond length averages each kind of bond's median. The formation energy is from the elements' crystals and molecules, whose runs had their own cutoff and k-meshes, with no correction. The electrons' responses are plain r²SCAN's. The spectrum is of independent electrons on a finer mesh, with the empty bands raised by HSE06's shift. Tauc's line is fitted where α is 30,000 to 200,000 per cm, and no gap is given where it ends well below the cells' lowest transitions. The index is at 633 nm, from ε∞ in a finite field, with that spectrum's dispersion.", "check_against_measurements": {"summary": "Against measurements on dense films and bulk glasses of oxides and oxynitrides, this method's mean error, and its root-mean-square error in a change, were: density 1% low and 5% (45 cases); Young's modulus 18% low and 21% (29 cases); index 1% high and 3% (34 cases); dielectric constant κ 3% low and 37% (76 cases); Tauc gap 13% low and 23% (31 cases, and 1 with no value). Over amorphous materials of all sorts, they were 1% high and 2% for 50 bond lengths, and 1% high and 13% for 53 coordination numbers. No formation energy or thermal conductivity was compared.", "properties": {"density": {"bar": "met", "least_change_taken_as_resolved": "12%"}, "Young's modulus": {"bar": "missed, with an error in a change of 21% (23% among films), against a bar of 11% and 64% for predicting no change", "least_change_taken_as_resolved": "26%"}, "refractive index": {"bar": "missed, with an error in a change of 4.1% among films, against a bar of 3.5% and 19% for predicting no change", "least_change_taken_as_resolved": "7%"}, "dielectric constant κ": {"bar": "missed, with an error in a change of 37% (45% among films), against a bar of 15% and 90% for predicting no change", "least_change_taken_as_resolved": "57%"}, "Tauc gap": {"bar": "missed, with an error in a change of 23%, against a bar of 9% and 39% for predicting no change", "least_change_taken_as_resolved": "26%"}, "mean bond length": {"bar": "missed, with an error in a change of 2.7% among films, against a bar of 2% and 22% for predicting no change", "least_change_taken_as_resolved": "4%"}, "mean coordination number": {"bar": "missed, with an error in a change of 13% (15% among films), against a bar of 10% and 69% for predicting no change", "least_change_taken_as_resolved": "17%"}}}, "atoms_in_the_cell": {"Hf": 29, "O": 66, "Ti": 4}, "density_g_per_cm3": 9.416, "youngs_modulus_gpa": 179.024, "mean_coordination": 6.545, "mean_bond_length_angstrom": 2.107, "formation_energy_ev_per_atom": -3.698, "static_dielectric_constant": 22.681, "refractive_index": 2.187, "tauc_gap_ev": 4.123, "bulk_modulus_gpa": 162.864, "shear_modulus_gpa": 67.977, "electronic_dielectric_constant": 4.625, "hse06_gap_between_levels_at_gamma_ev": 4.155, "failures": [], "structure_from_the_learned_potential": {"cubic_cell_side_angstrom": 10.482, "positions_angstrom": {"Hf": [[7.203, 9.124, 4.068], [8.532, 2.294, 9.448], [4.598, 7.555, 9.586], [7.044, 9.739, 0.493], [7.077, 2.591, 4.173], [10.192, 4.237, 7.499], [2.161, 10.141, 0.459], [7.505, 7.702, 7.361], [4.858, 0.635, 2.664], [9.848, 8.21, 2.211], [0.309, 3.38, 4.423], [6.622, 0.426, 7.492], [4.457, 8.641, 6.064], [1.984, 6.553, 4.398], [4.243, 7.782, 2.736], [2.501, 0.251, 7.791], [9.504, 1.171, 1.931], [4.695, 2.237, 10.275], [10.124, 8.494, 5.46], [1.735, 6.389, 0.463], [0.995, 3.113, 0.075], [6.791, 4.688, 8.173], [4.291, 1.903, 5.633], [8.6, 5.722, 4.037], [9.741, 9.243, 9.326], [3.392, 3.686, 2.764], [3.257, 4.102, 7.875], [8.906, 5.899, 10.431], [1.877, 0.178, 4.033]], "O": [[4.392, 4.031, 6.028], [7.562, 4.147, 10.064], [9.534, 2.802, 0.674], [3.899, 0.121, 4.685], [8.78, 0.414, 10.39], [3.427, 0.606, 9.604], [1.143, 7.328, 6.157], [0.179, 4.944, 9.788], [8.534, 6.103, 8.357], [8.281, 3.482, 7.717], [2.786, 3.112, 9.547], [2.903, 8.676, 7.602], [6.211, 6.196, 9.564], [0.997, 10.301, 9.013], [1.078, 10.432, 5.976], [8.69, 0.915, 7.583], [2.105, 4.462, 1.27], [6.473, 1.585, 9.127], [1.051, 1.295, 1.066], [3.097, 6.036, 9.07], [8.776, 2.336, 5.15], [0.461, 9.31, 3.554], [5.937, 0.969, 0.998], [10.375, 6.484, 1.26], [6.566, 9.308, 6.102], [6.247, 1.962, 6.156], [3.046, 8.323, 4.437], [4.877, 6.688, 1.111], [6.444, 5.928, 6.636], [4.534, 0.157, 7.091], [4.196, 5.605, 3.551], [0.001, 2.604, 8.821], [2.828, 8.172, 0.078], [8.893, 10.105, 5.09], [3.591, 1.93, 1.565], [0.18, 1.439, 3.637], [6.468, 0.543, 3.933], [8.431, 9.877, 2.248], [3.726, 6.529, 6.088], [1.891, 4.59, 4.048], [5.084, 3.774, 8.745], [2.294, 7.013, 2.361], [5.788, 9.163, 2.356], [10.459, 6.954, 3.948], [4.994, 2.592, 3.708], [5.028, 3.861, 1.15], [7.955, 2.177, 2.518], [8.339, 7.449, 5.504], [7.518, 9.347, 8.769], [5.399, 7.922, 7.755], [2.523, 2.211, 4.119], [7.631, 5.623, 1.611], [0.392, 2.639, 6.346], [0.704, 7.426, 9.124], [8.134, 7.558, 3.082], [6.842, 4.678, 4.361], [9.605, 4.294, 3.148], [3.133, 9.884, 2.302], [8.581, 8.008, 0.193], [9.509, 8.61, 7.421], [0.357, 9.221, 0.743], [9.747, 4.898, 5.635], [1.568, 5.095, 7.33], [5.545, 7.688, 4.441], [2.92, 2.174, 7.103], [5.35, 9.183, 10.238]], "Ti": [[6.113, 5.28, 0.768], [1.883, 7.04, 7.837], [9.682, 1.086, 6.044], [5.119, 5.572, 5.249]]}}, "structure_relaxed_by_dft": {"cubic_cell_side_angstrom": 10.425, "positions_angstrom": {"Hf": [[7.172, 9.069, 4.039], [8.478, 2.272, 9.408], [4.576, 7.512, 9.523], [6.995, 9.684, 0.496], [7.047, 2.584, 4.147], [10.108, 4.252, 7.494], [2.157, 10.086, 0.448], [7.458, 7.658, 7.314], [4.845, 0.633, 2.649], [9.799, 8.155, 2.186], [0.293, 3.354, 4.422], [6.585, 0.421, 7.445], [4.42, 8.618, 6.018], [1.981, 6.493, 4.386], [4.189, 7.758, 2.698], [2.47, 0.273, 7.743], [9.468, 1.147, 1.93], [4.662, 2.225, 10.212], [10.067, 8.443, 5.423], [1.719, 6.343, 0.46], [0.983, 3.093, 0.08], [6.753, 4.645, 8.101], [4.27, 1.894, 5.596], [8.556, 5.691, 3.996], [9.679, 9.202, 9.27], [3.375, 3.655, 2.745], [3.24, 4.097, 7.822], [8.844, 5.871, 10.362], [1.886, 0.141, 4.017]], "O": [[4.394, 4.019, 5.998], [7.52, 4.118, 9.993], [9.479, 2.794, 0.683], [3.927, 0.089, 4.658], [8.734, 0.409, 10.347], [3.414, 0.606, 9.549], [1.131, 7.28, 6.128], [0.175, 4.921, 9.716], [8.523, 6.018, 8.262], [8.224, 3.428, 7.656], [2.762, 3.096, 9.482], [2.883, 8.639, 7.576], [6.235, 6.189, 9.503], [0.982, 10.261, 8.97], [1.098, 10.352, 5.96], [8.657, 0.881, 7.572], [2.098, 4.435, 1.262], [6.423, 1.578, 9.076], [1.055, 1.289, 1.082], [3.081, 6.002, 9.026], [8.738, 2.329, 5.134], [0.445, 9.265, 3.528], [5.921, 0.981, 0.994], [10.304, 6.424, 1.253], [6.539, 9.255, 6.074], [6.23, 1.96, 6.126], [2.99, 8.295, 4.417], [4.836, 6.644, 1.086], [6.408, 5.91, 6.59], [4.505, 0.168, 7.056], [4.147, 5.593, 3.525], [10.422, 2.596, 8.78], [2.81, 8.129, 0.084], [8.846, 10.054, 5.066], [3.559, 1.903, 1.557], [0.187, 1.422, 3.637], [6.452, 0.547, 3.918], [8.375, 9.815, 2.241], [3.684, 6.498, 6.05], [1.883, 4.537, 4.02], [5.053, 3.773, 8.726], [2.253, 6.98, 2.349], [5.76, 9.114, 2.331], [10.404, 6.908, 3.924], [4.977, 2.581, 3.676], [4.983, 3.84, 1.16], [7.914, 2.157, 2.496], [8.28, 7.416, 5.448], [7.466, 9.284, 8.733], [5.366, 7.883, 7.702], [2.542, 2.159, 4.116], [7.587, 5.578, 1.609], [0.39, 2.613, 6.339], [0.682, 7.395, 9.08], [8.083, 7.505, 3.04], [6.786, 4.667, 4.325], [9.558, 4.258, 3.119], [3.125, 9.81, 2.288], [8.533, 7.96, 0.189], [9.449, 8.554, 7.373], [0.352, 9.179, 0.738], [9.679, 4.875, 5.606], [1.552, 5.065, 7.28], [5.491, 7.655, 4.409], [2.904, 2.179, 7.058], [5.291, 9.148, 10.184]], "Ti": [[6.076, 5.241, 0.754], [1.868, 7.013, 7.793], [9.646, 1.083, 6.033], [5.101, 5.558, 5.2]]}}, "run_times": ["melt and quench on the learned potential PET-MAD-S 1.6 (with VASP's single points, to correct its pressure), 6 runs (99 atoms): 4,747 to 7,770 s each on 4 vCPUs (AMD EPYC).", "r²SCAN+rVV10 relaxation in VASP, 6 runs (99 atoms): 330 to 4,049 s each on 16 vCPUs (AMD EPYC, Intel Xeon).", "r²SCAN response to a field in VASP, 4 runs (99 atoms): 1,627 to 2,556 s each on 16 vCPUs (AMD EPYC).", "r²SCAN+rVV10 force constants in VASP, 4 runs (99 atoms): 710 to 2,202 s each on 16 vCPUs (AMD EPYC, Intel Xeon).", "r²SCAN+rVV10 elastic constants in VASP, 6 runs (99 atoms): 1,058 to 2,386 s each on 16 vCPUs (AMD EPYC, Intel Xeon).", "HSE06 levels in VASP, 4 runs (99 atoms): 176 to 310 s each on 16 vCPUs (AMD EPYC, Intel Xeon).", "r²SCAN optical spectrum in VASP, 4 runs (99 atoms): 603 to 1,171 s each on 16 vCPUs (AMD EPYC, Intel Xeon)."]}